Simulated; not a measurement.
{"formula": "K5UO5", "space_group": "C2/m", "property": "effective masses", "method": {"name": "r²SCAN+U without spin–orbit coupling or phonons, as the bare bands' conductivity masses, averaged over each edge's carriers at 300 K", "program": "The DFT code and BoltzTraP2 26.3.1"}, "notes": ["A carrier's mass is the harmonic mean over directions.", "The distance to the next band is the least at one k-point, among the states within 0.1 eV of the edge.", "The masses are averaged over magnetic domains.", "The moments are held in their order, which a real crystal may have lost at 300 K. Another order, even of nearly the same energy, can halve or double a heavy mass.", "Values are capped at 50 mₑ. A heavier mass is only rough, and the interpolation's noise can make it far too light.", "These masses can depend strongly on the U, and with the same U two codes differed by a quarter in one of our tests. Real carriers in such a crystal may hop as small polarons, which are left out.", "In reality an actinide's 5f bands are much changed by spin–orbit coupling and by correlation, which are left out, so the figures for any edge that is made of them are only a rough guide.", "The remaining notes are on the crystal's structure and ground state.", "The ground state's moments on uranium are the spins alone, without the orbital moments that spin–orbit coupling brings. The real moments on uranium, and their order, may be quite different, or they may vanish.", "In our tests on UO₂, CeO₂ and CeF₃, the gap in r²SCAN+U was about 1 to 3 eV too narrow (against the measured gaps in Chen and Kaltsoyannis, J. Phys. Chem. C 126, 11426, 2022; Lukens et al., Chemical Science, 2023; and Itoh et al., Journal of Luminescence, 2009).", "With spin–orbit coupling a gap in r²SCAN+U is usually too narrow, so it needn't be nearer the real one than the gap without.", "r²SCAN+U can choose the wrong magnetic order, or give one to a crystal that really has none."], "caution": "Some of these results are doubtful; see the notes after them.", "structure": {"cell": {"a": 12.303, "b": 4.982, "c": 7.286, "beta": 109.49}, "sites": [["K", "2a", 0, 0, 0], ["K", "4i", 0.3036, 0, 0.1867], ["K", "4i", 0.3245, 0, 0.6545], ["U", "2c", 0, 0, 0.5], ["O", "2d", 0, 0.5, 0.5], ["O", "4i", 0.1257, 0, 0.363], ["O", "4i", 0.1322, 0, 0.7785]], "relaxed_in": "r²SCAN+U (U = 1 eV on uranium)", "starting_structure": "a guess, made by putting other elements into a known structure and scaling its cell"}, "values": {"electron_mass_mₑ": 0.94, "electron_masses_by_direction_mₑ": {"along b": 0.71, "at 7° from c": 0.99, "at 7° from the normal to the bc plane": 1.3}, "electron_density_of_states_mass_mₑ": 0.93, "effective_density_of_conduction_states_at_300_K_per_cm3": 2.3e+19, "distance_to_the_next_conduction_band_of_its_spin_eV": 1.12, "hole_mass_mₑ": "over 50", "hole_masses_by_direction_mₑ": {"along a": "over 50", "along b": "over 50", "normal to the ab plane": "over 50"}, "hole_density_of_states_mass_mₑ": 31, "effective_density_of_valence_states_at_300_K_per_cm3": 4.4e+21, "distance_to_the_next_valence_band_of_its_spin_eV": 1.24}, "ground_state": {"method": "r²SCAN+U", "program": "dft", "energy_above_hull_meV_per_atom": 26, "magnetic_order": "antiferromagnetic"}, "notes_on_the_results": {"notes": ["Holes: 3300 mₑ along a, 19000 along b and over 100000 normal to the ab plane, with a harmonic mean of 8300. Their density-of-states mass, with all bands and valleys, is 31.2 mₑ. At the edge's own wavevector, the next band of its spin lies 1.32 eV lower. Among the states within 0.1 eV of the edge, that vertical distance falls to about 1.24 eV.", "The gap of these bands, 1.37 eV, is well under HSE06's, 2.35, so their edges may be other states than the real ones, or have other shapes.", "The magnetic cell is twice as large as the crystal's primitive cell. That folds the bands, so the next band can be the same one, brought from another wavevector."], "on_the_method": {"known_error": "We have no test on magnets or on bands as narrow as its holes', whose masses depend strongly on the functional and the U, and whose real carriers often hop as small polarons."}}, "run_times": {"this_property": ["r²SCAN+U single point with band energies, 6 runs (22 atoms, 96 k-points, spin-polarised): from 55 s (bands at 1 k-point) to 9.7 min (bands at 320 k-points) on 16 vCPUs (Intel Xeon), summing to 27 min.", "BoltzTraP2, band interpolation and Boltzmann transport (22 atoms, 4 bands, 448 irreducible k-points): 6 s on 4 vCPUs (Intel Xeon).", "Together these used 7.1 vCPU-hours."]}}